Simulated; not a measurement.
{"formula": "GaHSe", "space_group": "Cm", "property": "band gap", "method": {"name": "HSE06, without phonons or spin–orbit coupling, but for the values that name the coupling", "program": "dft", "known_error": "In our tests on 150 semiconductors to which it gave 1 to 4 eV, HSE06 missed the measured gap by 0.3 eV on average, and was up to about 1 eV too narrow in ionic ones."}, "notes": ["HSE06's band edges were sought on its k-mesh, at points where the ground state's bands lie at or near their edges, and where its own levels pointed to a narrower gap. So a place that symmetry doesn't fix is usually taken from those bands, and is only rough.", "In our tests on 16 gaps under 4 eV, HSE06 with the coupling was 0.2 eV narrower than measured on average, and it can be 1 eV narrower in an ionic crystal.", "Coordinates of k are in the reciprocal axes of the conventional cell."], "values": {"band_gap_eV": 2.85, "gap_type": "indirect", "valence_top_at": "near k = (0.02, 0.09, 0)", "conduction_bottom_at": "zone-boundary point k = (1, 0, 0)", "least_direct_gap_eV": 2.9, "least_direct_gap_at": "Γ", "band_gap_with_spin_orbit_eV": 2.8}, "structure": {"cell": {"a": 6.495, "b": 3.749, "c": 10.462, "beta": 90.42}, "sites": [["Ga", "2a", 0, 0, 0], ["Ga", "2a", 0.0027, 0, 0.2324], ["H", "2a", 0.0464, 0, 0.6291], ["H", "2a", 0.9396, 0, 0.6027], ["Se", "2a", 0.6655, 0, 0.8891], ["Se", "2a", 0.6707, 0, 0.3432]], "relaxed_in": "r²SCAN+rVV10", "starting_structure": "a calculated one from the Open Quantum Materials Database"}, "ground_state": {"method": "r²SCAN+rVV10", "program": "dft", "energy_above_hull_meV_per_atom": 13, "band_gap_eV": 2.4, "magnetic_order": "none"}, "notes_on_the_results": {"notes": ["The gap with spin–orbit coupling is HSE06's, less the 0.05 eV that the coupling takes from the gap in r²SCAN on this structure.", "The remaining notes are on the crystal's structure and ground state.", "The crystal's relaxation began in space group P1 with 6 atoms in the primitive cell, and ended within 0.03 Å of the higher symmetry of space group Cm."]}, "run_times": {"this_property": ["HSE06 single point with band energies (6 atoms, 72 k-points, bands at 5 k-points): 15 s on 16 vCPUs (AMD EPYC).", "r²SCAN single point, 2 runs (6 atoms): 7 s (72 k-points) and 17 s (300 k-points) on 4 vCPUs (AMD EPYC).", "r²SCAN single point with band energies, 4 runs (6 atoms, 72 k-points): from 5 s (bands at 15 k-points) to 20 s (bands at 247 k-points) on 4 vCPUs (AMD EPYC), summing to 40 s.", "r²SCAN+SOC single point with band energies (6 atoms, 72 k-points, with a search for the band edges over many further k-points): 14 s on 16 vCPUs (AMD EPYC).", "Together these used 12 vCPU-minutes.", "Of these, the runs added for a study of the band edges with spin–orbit coupling (methods run: r²SCAN, r²SCAN+SOC) used 8.0 vCPU-minutes.", "A calculation may also rest on runs that weren't added for it."]}}